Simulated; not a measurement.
{"material": "amorphous SiO₂/largely crystalline HfO₂ with an oxide layer of 50% Nd and 50% Sc", "family": "dipole layers between amorphous silica and largely crystalline hafnia", "design": {"dopant": "Sc", "codopant": "Nd", "share": 50}, "added_cations_1e14_per_cm2": {"Nd": 3.63, "Sc": 3.63}, "method": "Learned potentials made this structure. NEP89 quenched the two films, and PET-MAD relaxed them, and then, with every mass set to 25 u, melted the middle of the stack at 5000 K, held it at 3200 K for 4.5 ps, cooled it to 1400 K in 9 ps and then to 100 K, and relaxed it. r²SCAN in our DFT code at 500 eV (PAW, Γ point, dipole correction) then relaxed it for up to 12 steps, towards 0.12 eV/Å. Atoms tagged 0 stayed where the potentials put them, and those tagged 2 moved as one body. The undoped stacks' and crystalline oxides' values were calculated beforehand in our DFT code, with the same PAW files. A threshold shift is the vacuum step of a blank, which is the same stack with a layer of HfO₂, less this stack's. The learned potential is poor for open 4f shells, so it melted La in place of Nd, and only the DFT relaxation tells the two apart. There Nd is trivalent, with its 4f electrons held in the core, so their levels are left out of the gap.", "check_against_measurements": "This method missed its check: for six elements, differences between mean shifts were 0.32 V off, where 0.25 was allowed and predicting no change gives 0.44. That supports a large change's direction, and not its size. The other quantities are unchecked. No measured shift was compared for Nd. Measured with Sc alone, in other stacks: −0.05 V for a whole film of its oxide, with fixed charge taken out (Adachi et al., ECS Transactions 11(4), 157, 2007).", "limits": "There is no silicon channel, gate metal or fixed charge, and the layer was put at the interface by hand. The potentials have no explicit long-range electrostatics. PET-MAD's energies favour large dipoles more than r²SCAN's do, so it probably exaggerates differences between layers. The slab's free faces can set its gap. The melt's height is fixed by an assumed volume for each oxide, which the added thickness mostly repeats.", "note": "This is one small glass. Its step scatters from glass to glass by 0.6 to 1.2 V, depending on the layer, so only the mean of many is a prediction. A state's shares are as our DFT code divides it among the atoms, and another division would give other shares.", "caution": "Some of these results are doubtful; see the notes after them.", "zero_of_the_shifts": "The blank only adds HfO₂ to HfO₂, which should shift nothing, yet its vacuum step lies 0.26 ± 0.05 V from that of the stack with no layer, for an unknown cause. So the zero of these shifts is unsure by about that much, and those from the blank were mostly more negative than the measured ones.", "threshold_shift_of_all_cells_V": {"mean": -0.433, "standard_error": 0.063, "cells": 128, "mean_from_the_stack_with_no_layer": -0.168}, "r2SCAN": {"vacuum_step_hafnia_less_silica_eV": -1.979, "slab_gap_eV": 3.583, "highest_filled_state_shares": {"Si": 0.03, "O": 0.95, "Hf": 0.0, "Nd": 0.02, "Sc": 0.0}, "lowest_empty_state_shares": {"Si": 0.01, "O": 0.26, "Hf": 0.16, "Nd": 0.0, "Sc": 0.57}, "threshold_shift_V": 0.2, "largest_force_left_eV_per_angstrom": 0.101, "dopants": {"Nd": {"effective_coordination_number": 4.79, "oxygen_bond_angstrom": 2.355, "share_of_its_oxygens_on_Si": 0.37, "share_of_its_oxygens_on_Hf": 0.68}, "Sc": {"effective_coordination_number": 5.34, "oxygen_bond_angstrom": 2.093, "share_of_its_oxygens_on_Si": 0.33, "share_of_its_oxygens_on_Hf": 0.81}}, "Si_O_Si_bridges": 39, "oxygens_on_one_Si": 18, "O_O_bonds": 0}, "structure_from_the_learned_potentials": {"cell_angstrom": [10.5, 10.5, 29.0], "elements": "Si O O Si O O O O O O O O O O Si O O O O Si O Si O Si O O O Si O O Si O Si Si O O O O O Si O O Si Si Si Si Si O O O O O O Si Si O O O Si Si Si Si O O O O O O Si Si O O O O O Hf O O Hf Hf O O O Hf Hf O Hf O Hf O O Hf O O O O O O O O O O Hf Hf O Hf O Hf Hf Hf O O Hf O O O O O O O O Hf O O O O O O Hf O O Hf O Hf Hf O Hf O Hf Hf Hf O O O O O O O O Nd Sc Sc Sc Nd O O O O Nd O O Sc Nd O", "tags": "01100000110010110111111101010010011001101110101111100110110000110000011012222112121222122211122222122121112111112111221112112121122211112221212211111111111111111111", "positions_angstrom": [[5.218, 5.362, 7.92], [2.696, 8.264, 13.824], [8.296, 3.92, 9.324], [4.324, 3.213, 6.031], [1.137, 1.319, 5.847], [6.629, 0.207, 6.05], [0.399, 10.289, 8.001], [4.559, 6.758, 7.361], [2.089, 1.139, 9.714], [2.308, 1.602, 14.724], [2.836, 3.386, 5.39], [2.194, 7.564, 6.577], [0.854, 8.342, 9.975], [7.838, 1.337, 8.167], [1.503, 2.543, 9.247], [2.392, 3.703, 10.034], [4.456, 1.588, 6.16], [8.893, 9.069, 9.5], [7.912, 6.575, 9.301], [9.352, 3.159, 15.419], [4.821, 5.256, 9.503], [4.828, 9.496, 9.275], [4.441, 9.916, 10.75], [9.764, 6.208, 15.345], [0.028, 6.51, 5.429], [9.259, 7.186, 14.114], [10.154, 7.907, 7.582], [0.991, 6.74, 10.5], [5.563, 3.87, 5.155], [4.366, 4.037, 7.454], [1.283, 2.461, 13.665], [4.326, 9.26, 6.209], [7.028, 4.199, 5.857], [8.985, 5.375, 9.004], [2.392, 6.271, 9.852], [3.38, 8.829, 8.573], [7.637, 2.713, 6.065], [6.184, 8.535, 9.326], [1.127, 1.589, 12.352], [1.472, 2.885, 6.126], [5.317, 8.075, 13.605], [7.626, 8.08, 11.564], [7.627, 8.066, 9.93], [0.607, 7.782, 6.259], [4.123, 8.696, 14.481], [0.201, 0.11, 6.38], [6.251, 3.233, 15.671], [3.708, 5.12, 11.823], [8.676, 4.325, 18.073], [0.908, 6.224, 15.049], [8.305, 1.632, 10.739], [1.792, 2.91, 7.717], [9.182, 0.542, 6.068], [3.366, 5.006, 10.257], [8.686, 2.304, 9.328], [9.522, 5.233, 7.478], [9.195, 4.729, 15.122], [10.136, 2.377, 14.185], [10.381, 8.952, 8.814], [7.81, 1.194, 6.565], [5.103, 0.162, 6.602], [3.623, 8.076, 7.148], [10.344, 2.432, 9.303], [7.802, 2.568, 15.505], [5.194, 0.178, 8.209], [0.514, 9.245, 5.545], [6.644, 5.122, 7.152], [0.252, 3.848, 5.653], [9.777, 5.136, 5.891], [3.907, 1.218, 15.189], [1.747, 3.974, 13.734], [8.309, 4.967, 5.169], [0.166, 4.656, 20.235], [5.367, 8.57, 22.02], [5.369, 5.851, 21.836], [1.871, 7.106, 23.417], [1.87, 5.852, 21.836], [6.858, 4.717, 20.094], [0.65, 8.195, 13.837], [5.365, 1.85, 23.409], [7.232, 0.963, 18.326], [3.616, 0.557, 23.774], [5.236, 2.28, 19.464], [7.116, 9.688, 22.306], [0.118, 4.443, 22.323], [1.865, 3.326, 22.027], [7.326, 8.096, 13.56], [7.114, 2.998, 23.843], [8.864, 1.85, 23.412], [8.867, 3.329, 22.03], [8.842, 2.376, 19.73], [2.378, 5.406, 16.408], [3.671, 0.924, 16.747], [7.116, 8.252, 23.839], [1.861, 0.602, 21.822], [8.871, 5.857, 21.842], [8.864, 0.604, 21.823], [1.869, 8.572, 22.019], [0.246, 7.313, 19.32], [0.115, 2.997, 23.845], [5.366, 0.6, 21.822], [2.808, 3.402, 16.602], [3.617, 4.44, 22.316], [1.761, 0.471, 19.737], [0.4, 9.091, 15.59], [3.955, 3.389, 18.342], [3.619, 8.254, 23.838], [1.738, 6.062, 19.645], [10.299, 3.383, 18.682], [3.553, 8.653, 18.102], [6.312, 6.68, 18.14], [1.862, 9.786, 18.027], [5.368, 7.104, 23.418], [0.217, 1.291, 18.51], [3.596, 4.603, 20.037], [5.374, 9.512, 18.111], [7.114, 0.556, 23.778], [3.621, 5.809, 23.79], [4.25, 10.341, 14.394], [0.118, 9.931, 20.25], [7.781, 9.882, 14.106], [3.618, 9.689, 22.302], [7.003, 7.589, 15.576], [4.325, 8.253, 16.078], [7.118, 5.809, 23.796], [1.14, 6.786, 12.134], [8.868, 8.575, 22.028], [5.156, 2.249, 14.908], [8.911, 0.382, 19.563], [5.368, 3.325, 22.024], [0.125, 5.81, 23.799], [1.864, 1.85, 23.41], [9.582, 6.825, 16.827], [5.59, 0.335, 19.612], [5.542, 6.35, 16.224], [7.226, 9.834, 20.253], [0.119, 9.691, 22.304], [0.113, 0.556, 23.779], [8.87, 7.107, 23.424], [0.277, 8.422, 17.474], [7.117, 4.443, 22.321], [4.151, 5.398, 17.62], [3.615, 2.998, 23.839], [0.122, 8.253, 23.838], [1.318, 4.814, 18.109], [3.532, 7.316, 19.604], [3.619, 10.06, 19.993], [0.164, 9.522, 12.544], [10.261, 5.816, 9.97], [9.165, 0.713, 12.508], [2.649, 5.685, 13.275], [1.742, 1.676, 16.918], [5.124, 5.984, 19.686], [8.544, 6.319, 19.28], [2.416, 2.187, 18.893], [5.832, 3.252, 17.239], [10.438, 2.877, 16.587], [3.748, 5.865, 15.02], [7.226, 9.731, 16.607], [2.103, 7.237, 17.414], [6.29, 4.771, 15.23], [7.167, 3.096, 18.854], [2.302, 10.227, 11.282], [9.073, 9.413, 17.997]]}, "structure_after_r2SCAN": {"cell_angstrom": [10.5, 10.5, 29.0], "elements": "Si O O Si O O O O O O O O O O Si O O O O Si O Si O Si O O O Si O O Si O Si Si O O O O O Si O O Si Si Si Si Si O O O O O O Si Si O O O Si Si Si Si O O O O O O Si Si O O O O O Hf O O Hf Hf O O O Hf Hf O Hf O Hf O O Hf O O O O O O O O O O Hf Hf O Hf O Hf Hf Hf O O Hf O O O O O O O O Hf O O O O O O Hf O O Hf O Hf Hf O Hf O Hf Hf Hf O O O O O O O O Nd Sc Sc Sc Nd O O O O Nd O O Sc Nd O", "tags": "01100000110010110111111101010010011001101110101111100110110000110000011012222112121222122211122222122121112111112111221112112121122211112221212211111111111111111111", "positions_angstrom": [[5.218, 5.362, 7.92], [2.512, 8.176, 13.646], [8.268, 3.915, 9.311], [4.324, 3.213, 6.031], [1.137, 1.319, 5.847], [6.629, 0.207, 6.05], [0.399, 10.289, 8.001], [4.559, 6.758, 7.361], [2.093, 1.111, 9.659], [2.083, 1.506, 14.542], [2.836, 3.386, 5.39], [2.194, 7.564, 6.577], [0.882, 8.317, 9.938], [7.838, 1.337, 8.167], [1.483, 2.516, 9.234], [2.359, 3.672, 10.042], [4.456, 1.588, 6.16], [8.897, 9.061, 9.502], [7.874, 6.577, 9.271], [9.106, 3.071, 15.198], [4.824, 5.241, 9.5], [4.804, 9.511, 9.281], [4.382, 9.905, 10.758], [9.546, 6.096, 15.152], [0.028, 6.51, 5.429], [9.054, 7.096, 13.942], [10.154, 7.907, 7.582], [0.971, 6.691, 10.407], [5.563, 3.87, 5.155], [4.366, 4.037, 7.454], [1.063, 2.358, 13.471], [4.326, 9.26, 6.209], [7.028, 4.199, 5.857], [8.938, 5.366, 8.975], [2.376, 6.22, 9.78], [3.38, 8.829, 8.573], [7.637, 2.713, 6.065], [6.165, 8.555, 9.302], [0.919, 1.449, 12.188], [1.472, 2.885, 6.126], [5.138, 7.972, 13.478], [7.573, 8.103, 11.514], [7.603, 8.074, 9.883], [0.607, 7.782, 6.259], [3.923, 8.602, 14.316], [0.201, 0.11, 6.38], [6.009, 3.162, 15.47], [3.691, 5.09, 11.781], [8.381, 4.226, 17.827], [0.689, 6.093, 14.882], [8.269, 1.635, 10.725], [1.792, 2.91, 7.717], [9.182, 0.542, 6.068], [3.357, 4.963, 10.214], [8.673, 2.298, 9.322], [9.522, 5.233, 7.478], [8.957, 4.632, 14.87], [9.903, 2.26, 13.985], [10.381, 8.952, 8.814], [7.81, 1.194, 6.565], [5.103, 0.162, 6.602], [3.623, 8.076, 7.148], [10.326, 2.425, 9.28], [7.559, 2.487, 15.32], [5.194, 0.178, 8.209], [0.514, 9.245, 5.545], [6.644, 5.122, 7.152], [0.252, 3.848, 5.653], [9.777, 5.136, 5.891], [3.679, 1.126, 15.008], [1.539, 3.86, 13.531], [8.309, 4.967, 5.169], [-0.205, 4.606, 19.997], [5.015, 8.521, 21.79], [5.016, 5.802, 21.606], [1.518, 7.057, 23.187], [1.518, 5.803, 21.606], [6.561, 4.634, 19.891], [0.472, 8.079, 13.652], [5.013, 1.801, 23.179], [6.913, 0.898, 18.098], [3.263, 0.508, 23.544], [4.948, 2.215, 19.257], [6.764, 9.639, 22.076], [-0.234, 4.394, 22.093], [1.512, 3.276, 21.797], [7.148, 8.028, 13.466], [6.762, 2.948, 23.613], [8.512, 1.801, 23.182], [8.515, 3.28, 21.8], [8.545, 2.292, 19.503], [2.131, 5.321, 16.244], [3.424, 0.834, 16.567], [6.764, 8.203, 23.61], [1.508, 0.553, 21.592], [8.519, 5.808, 21.612], [8.512, 0.554, 21.593], [1.517, 8.523, 21.789], [-0.082, 7.235, 19.126], [-0.237, 2.948, 23.615], [5.013, 0.55, 21.592], [2.556, 3.317, 16.416], [3.265, 4.391, 22.086], [1.434, 0.382, 19.509], [0.196, 8.96, 15.411], [3.662, 3.321, 18.173], [3.267, 8.205, 23.608], [1.427, 6.006, 19.428], [10.004, 3.299, 18.458], [3.253, 8.575, 17.902], [6.09, 6.592, 17.992], [1.559, 9.699, 17.814], [5.016, 7.055, 23.188], [-0.077, 1.213, 18.289], [3.272, 4.535, 19.848], [5.08, 9.419, 17.906], [6.762, 0.507, 23.548], [3.268, 5.76, 23.561], [4.035, 10.248, 14.22], [-0.224, 9.857, 20.018], [7.587, 9.814, 14.037], [3.266, 9.64, 22.072], [6.78, 7.514, 15.473], [4.069, 8.149, 15.908], [6.766, 5.76, 23.566], [1.04, 6.678, 12.036], [8.516, 8.526, 21.798], [4.926, 2.156, 14.719], [8.579, 0.304, 19.324], [5.016, 3.275, 21.794], [-0.227, 5.761, 23.569], [1.512, 1.801, 23.18], [9.349, 6.692, 16.642], [5.26, 0.262, 19.381], [5.323, 6.249, 16.059], [6.89, 9.776, 20.027], [-0.233, 9.642, 22.074], [-0.24, 0.506, 23.549], [8.518, 7.058, 23.194], [-0.03, 8.337, 17.286], [6.765, 4.394, 22.091], [3.906, 5.338, 17.474], [3.263, 2.949, 23.61], [-0.23, 8.204, 23.608], [1.065, 4.705, 17.929], [3.235, 7.249, 19.419], [3.296, 9.979, 19.778], [0.054, 9.414, 12.369], [10.221, 5.806, 9.915], [9.021, 0.562, 12.431], [2.496, 5.572, 13.141], [1.488, 1.593, 16.714], [4.831, 5.924, 19.472], [8.267, 6.155, 19.055], [2.138, 2.085, 18.69], [5.554, 3.202, 17.029], [10.186, 2.803, 16.371], [3.534, 5.767, 14.898], [6.911, 9.668, 16.422], [1.81, 7.132, 17.269], [6.06, 4.697, 15.021], [6.873, 3.016, 18.64], [2.213, 10.165, 11.192], [8.751, 9.341, 17.743]]}, "notes_on_the_results": {"known_limit": "Where our DFT code holds a lanthanide's 4f shell in the core, it uses pslibrary's PAW files with an added f projector. That projector was set by agreement with VASP, so a repeat in VASP isn't wholly independent. "}, "run_times": ["melt and quench of 2 cells with the learned potential PET-MAD, 64 runs (164 atoms): 2,202 to 6,378 s each on 4 vCPUs (AMD EPYC, Intel Xeon).", "r²SCAN relaxation in our DFT code, 128 runs (164 atoms): 132 to 704 s each on 16 vCPUs (AMD EPYC, Intel Xeon).", "HSE06 single point in our DFT code, 4 runs (164 atoms): 435 to 778 s each on 16 vCPUs (AMD EPYC)."]}